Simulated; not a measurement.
{"formula": "Rh3S8", "space_group": "R-3", "property": "optical response and colour of a metal", "method": {"name": "r²SCAN", "program": "dft", "known_error": "In our tests on 21 metals, its reflectance near 633 nm missed the measured one by 4 percentage points in the median, but by 19 to 28 in copper, TiN and AuAl₂, and in an earlier test by 38 in VN."}, "notes": ["The spectrum is that of independent particles, without local fields or spin–orbit coupling. The free electrons' damping isn't calculated, but taken as 0.1 eV. The transitions between bands are smeared by 0.1 eV, and their lifetimes, which would smooth peaks and dips, are left out.", "A reflectance is a flat surface's at normal incidence, and the colour is that of its mirror reflection in daylight. They and ε are means over polarisations. The film is free-standing and has that mean ε, and the sunlight is AM1.5G. The sphere is far smaller than the wavelength, and a value for a range is a mean over photon energy.", "The lowest plasmon is taken as the first energy at which ε₁ rises through zero with an ε₂ under 2, or under 5 if that zero is sharp. The strongest peak of energy loss can lie far higher. Over 8 eV ε₁ often grazes zero, so the plasmon can be many eV wide, and another zero could have counted. Its energy hasn't been tested against measurement."], "structure": {"cell": {"a": 8.088, "c": 9.735}, "sites": [["Rh", "9d", 0.5, 0, 0.5], ["S", "6c", 0, 0, 0.1114], ["S", "18f", 0.0267, 0.2652, 0.3696]], "relaxed_in": "r²SCAN", "starting_structure": "a calculated one from the Alexandria database"}, "values": {"unscreened_plasma_energy_of_free_electrons_eV": 2.14, "least_unscreened_plasma_energy_over_polarisations_eV": 1.26, "polarisation_of_plasmon_and_onset": "across c", "lowest_plasmon_eV": 21.91, "interband_onset_eV": null, "reflectance_percent": {"450 nm": 44, "550 nm": 41, "633 nm": 46, "650 nm": 47}, "permittivity_at_633_nm": {"ε1": 14, "ε2": 18}, "interband_ε2": {"0.5 eV": 8.5, "0.75 eV": 5.6, "1 eV": 4.1, "1.25 eV": 4.4, "1.5 eV": 6.5, "2 eV": 18, "3 eV": 12, "5 eV": 8.1}, "colour_CIELAB": {"L*": 71, "a*": 4, "b*": 0, "C*": 4}, "sunlight_absorbed_by_an_opaque_piece_percent": 59, "daylight_through_a_10_nm_film_percent": 28, "width_of_hyperbolic_range_eV": 0.01, "absorption_of_a_small_sphere_in_water_um2_per_um3": {"400 to 700 nm": 11, "700 to 1350 nm": 2.3}, "mean_interband_ε2_from_800_to_2500_nm": 5.3}, "ground_state": {"method": "r²SCAN", "program": "dft", "energy_above_hull_meV_per_atom": 0, "magnetic_order": "none"}, "notes_on_the_results": {"notes": ["The DFT code found the electrons' ground state again for the spectrum, with its own PAW datasets, at the structure that an earlier build had relaxed. The spectrum's ε₁ includes, at each photon energy, the part from the empty bands above those that are summed, and from the atoms' cores where their datasets allow that.", "The free electrons' plasma energy is 2.14 eV (2.5 across c and 1.3 along c). The plasmon is given for light polarised across c, where the crystal conducts best. That polarisation's ε₁ first rises through zero at 0.65 eV, but with an ε₂ of 8.5 that is too damped to count as a plasmon. The lowest zero that is sharp, or has little loss, is the plasmon at 21.91 eV.", "Up to 8 eV, the mean ε₂ of the transitions between bands has local peaks of 18 at 2.0 eV and 13 at 3.6 eV. For light polarised across c, the ε₂ of the transitions between bands is already over 1 at 0.3 eV, the lowest energy that is looked at, so no onset is given. A clear window, in which it stays under 1 just above the plasmon, is looked for only where the plasmon lies under 5 eV.", "At 633 nm, depending on the polarisation, it reflects 43% across c and 53% along c, a contrast of 10 points.", "The absorption of a small sphere of it in water has no strong, clear peak between 0.5 and 5 eV, but rises to 52 μm² per μm³ by 5 eV. The sphere's plasmon needs ε₁ near −3.5 and a small ε₂.", "From 4.38 eV to 5.54 eV, ε₁ is negative for one polarisation and positive for another, and that is the widest of several such stretches. But to count as hyperbolic it has to be larger in size than ε₂ in both, and no such range is 0.05 eV wide. Within that stretch it comes nearest at 4.96 eV, where ε is 1.5 + 8.4i across c and −0.61 + 7.5i along c.", "ε₁ only grazes zero at the plasmon of 21.91 eV, so a small change in ε₁ would remove that crossing. At energies just above the plasmon it stays under 0.01, and it turns negative again at 22.02 eV. Its widest positive stretch after that is from 22.07 eV to the spectrum's end, at 22.53 eV."]}, "run_times": {"this_property": ["r²SCAN single point with independent-particle optics (11 atoms, 324 k-points, 71 empty bands, k·p interpolation between 162 of the k-points): 36 s on 16 vCPUs (Intel Xeon)."]}}